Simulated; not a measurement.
{"material": "amorphous Al₀.₈Ta₀.₂O₁.₇ on Si", "family": "amorphous insulators on silicon, germanium and other cubic channels", "design": {"channel": "Si", "host": "Al", "guest": "Ta", "share": 0.2, "nitrogen": 0}, "what": "one periodic stack of amorphous Al₀.₈Ta₀.₂O₁.₇ and Si(001), with two interfaces", "formula": "Al40Ta10O101Si88", "method": "A stack is periodic, with two abrupt interfaces on Si(001), and has no native oxide, interlayer, hydrogen or fixed charge. The insulator has just enough extra anions to take the electrons of the faces' cut bonds. The insulator was melted and quenched between the faces by the learned potential PET-MAD, with every mass set to 25 u, under restraints that keep the channel whole, its back bonds free of anions, the anions apart and the film unpolarised. Then r²SCAN relaxed it for up to about eight steps at one k-point, with the channel's inner planes held, and lined up the two sides by the potentials at their atoms. The insulator's edges are medians over 6 cells of the glass alone, which PET-MAD quenched and r²SCAN relaxed. They are from PBE0 with 1/ε∞ of exact exchange, in one snapshot of PET-MAD's zero-point and 300 K vibrations. The channel's edges are HSE06's at r²SCAN's lattice, with the valence edge raised as spin–orbit coupling raises r²SCAN's. The code is our DFT code, but for the channel's lattice and spin–orbit shift and the glass's ε∞, which are VASP's.", "check_against_measurements": {"summary": "This method failed its check, against internal photoemission from one group on 12 channels and photoemission from seven groups on silicon. Between channels, a change in the insulator's conduction edge over the channel's valence edge was 0.68 eV off (root mean square), where 0.5 was allowed and predicting no change gives 0.70. A change of insulator was 0.69 eV off for electrons, against 0.64, and 0.87 for holes, against 0.92. Without silica, both were about twice as far off as predicting no change. Against internal photoemission, the conduction edges of insulators other than silica lay 0.5 eV too low on silicon, on average, and 0.5 eV too high on germanium. Barriers for holes were 0.7 eV too high on average, and Al₂O₃'s and HfO₂'s on silicon 0.9 to 2.3 eV too high. Nine of the alloy channels weren't compared, SiGe among them. The channel's gap, which the barrier for electrons subtracts, is unchecked, as are the density, the permittivity and the bonds.", "properties": {}}, "caveats": ["The potential feels no long-range field, and it sets where the ions near the interface end up, and so the interface's dipole. Melting eight pairs again in r²SCAN moved their mean barriers by up to 0.7 eV, and the standard errors leave that out.", "A stack has a gap if r²SCAN gives it over 0.3 eV at its one k-point. The others are averaged in, and the mean is unsound if they are the majority.", "By our own rule, a cell is partly crystallised if its cations' strongest Bragg peak is over half a perfect crystal's. Glassy ones have 0.15 to 0.4 of it, and some lie between.", "The hybrid's gaps of these glasses can miss those of real films by about 2 eV either way. Silica's is 9.9 eV against a measured 8.9 (Afanas'ev and Stesmans, 2000)."], "why_null": "On silicon, melts by this potential put the conduction edges of Al₂O₃, AlN and ZrO₂ 0.9 to 1.7 eV below those from internal photoemission, so such melts' barriers are left null where the cations are mostly Al or mostly Zr.", "against_photoemission": "This very pair wasn't compared. In the check's Al₂O₃ on Si, the insulator's conduction edge over the channel's valence edge is 1.37 eV below the median of 4 series of measurements (whose values span 0.6 eV), and the barrier for holes is 1.87 eV above the median of 6 series of measurements (whose values span 1.0 eV). This design may miss by another amount.", "this_stack": {"electron_barrier_ev": null, "hole_barrier_ev": null, "r2scan_gap_at_one_k_point_ev": 0.692}, "mean_of_all_stacks": {"electron_barrier_ev": null, "hole_barrier_ev": null, "percent_with_a_gap": 60.0}, "partly_crystallised": false, "strongest_bragg_peak_of_the_cations": 0.166, "mean_atom_of_the_channel_faces": {"bonds_to_insulator_anions": 2.0, "bonds_to_insulator_cations": 0.0, "bonds_along_the_face": 0.0, "share_with_under_four_bonds": 0.0}, "largest_force_left_ev_angstrom": 0.241, "quench_ps": 13.8, "structure_from_learned_potential": {"lattice_angstrom": [[10.88, 0.0, 0.0], [0.0, 10.88, 0.0], [0.0, 0.0, 33.448]], "sites_fractional": [["Si", 0.0065, 0.0271, 0.4018], ["Si", 0.2197, 0.2207, 0.4008], ["Si", 0.9649, 0.46, 0.4143], ["Si", 0.2588, 0.7703, 0.4064], ["Si", 0.4623, 0.9785, 0.4075], ["Si", 0.745, 0.2688, 0.4027], ["Si", 0.4931, 0.5393, 0.4119], ["Si", 0.7259, 0.7202, 0.4168], ["Si", 0.1135, 0.3753, 0.3673], ["Si", 0.3661, 0.116, 0.3629], ["Si", 0.1145, 0.8745, 0.3663], ["Si", 0.3673, 0.6347, 0.3646], ["Si", 0.6025, 0.3864, 0.3684], ["Si", 0.8622, 0.1306, 0.3629], ["Si", 0.6238, 0.8711, 0.3727], ["Si", 0.8679, 0.6174, 0.3728], ["Si", 0.9962, 0.2511, 0.3242], ["Si", 0.2424, 0.9919, 0.3236], ["Si", 0.9918, 0.7422, 0.328], ["Si", 0.2455, 0.4981, 0.3267], ["Si", 0.4949, 0.2489, 0.3261], ["Si", 0.7427, 0.9933, 0.3267], ["Si", 0.5032, 0.753, 0.3263], ["Si", 0.7444, 0.4999, 0.3276], ["Si", 0.125, 0.125, 0.2846], ["Si", 0.375, 0.375, 0.2846], ["Si", 0.125, 0.625, 0.2846], ["Si", 0.375, 0.875, 0.2846], ["Si", 0.625, 0.125, 0.2846], ["Si", 0.875, 0.375, 0.2846], ["Si", 0.625, 0.625, 0.2846], ["Si", 0.875, 0.875, 0.2846], ["Si", 0.0, 0.0, 0.2439], ["Si", 0.25, 0.25, 0.2439], ["Si", 0.0, 0.5, 0.2439], ["Si", 0.25, 0.75, 0.2439], ["Si", 0.5, 0.0, 0.2439], ["Si", 0.75, 0.25, 0.2439], ["Si", 0.5, 0.5, 0.2439], ["Si", 0.75, 0.75, 0.2439], ["Si", 0.125, 0.375, 0.2033], ["Si", 0.375, 0.125, 0.2033], ["Si", 0.125, 0.875, 0.2033], ["Si", 0.375, 0.625, 0.2033], ["Si", 0.625, 0.375, 0.2033], ["Si", 0.875, 0.125, 0.2033], ["Si", 0.625, 0.875, 0.2033], ["Si", 0.875, 0.625, 0.2033], ["Si", 0.0, 0.25, 0.1626], ["Si", 0.25, 0.0, 0.1626], ["Si", 0.0, 0.75, 0.1626], ["Si", 0.25, 0.5, 0.1626], ["Si", 0.5, 0.25, 0.1626], ["Si", 0.75, 0.0, 0.1626], ["Si", 0.5, 0.75, 0.1626], ["Si", 0.75, 0.5, 0.1626], ["Si", 0.125, 0.125, 0.122], ["Si", 0.375, 0.375, 0.122], ["Si", 0.125, 0.625, 0.122], ["Si", 0.375, 0.875, 0.122], ["Si", 0.625, 0.125, 0.122], ["Si", 0.875, 0.375, 0.122], ["Si", 0.625, 0.625, 0.122], ["Si", 0.875, 0.875, 0.122], ["Si", 0.9987, 0.0039, 0.0808], ["Si", 0.2542, 0.2457, 0.0798], ["Si", 0.0049, 0.4975, 0.0808], ["Si", 0.2519, 0.7489, 0.0797], ["Si", 0.5026, 0.9972, 0.0807], ["Si", 0.7548, 0.2457, 0.0809], ["Si", 0.4968, 0.5028, 0.0822], ["Si", 0.7551, 0.747, 0.0831], ["Si", 0.1292, 0.3748, 0.0387], ["Si", 0.3836, 0.1192, 0.0382], ["Si", 0.1284, 0.8815, 0.0415], ["Si", 0.3782, 0.6249, 0.0375], ["Si", 0.6276, 0.3764, 0.0454], ["Si", 0.8763, 0.1253, 0.0364], ["Si", 0.6357, 0.8732, 0.0427], ["Si", 0.8833, 0.6277, 0.0424], ["Si", 0.0276, 0.2322, 0.9969], ["Si", 0.2331, 0.0187, 0.9978], ["Si", 0.9882, 0.7728, 0.0024], ["Si", 0.283, 0.4666, 0.9988], ["Si", 0.4998, 0.2668, 0.0022], ["Si", 0.7727, 0.9698, 0.9979], ["Si", 0.5399, 0.7268, 0.003], ["Si", 0.7389, 0.5144, 0.0067], ["Ta", 0.5403, 0.7145, 0.9081], ["Al", 0.077, 0.7496, 0.7218], ["O", 0.9999, 0.9732, 0.7032], ["O", 0.209, 0.8291, 0.8906], ["O", 0.6408, 0.6195, 0.9924], ["O", 0.7502, 0.5935, 0.7638], ["O", 0.1232, 0.5388, 0.6135], ["Al", 0.8823, 0.6588, 0.7873], ["O", 0.2409, 0.9238, 0.5491], ["O", 0.2177, 0.4576, 0.4978], ["O", 0.8842, 0.434, 0.8879], ["O", 0.8556, 0.7966, 0.8133], ["Al", 0.6511, 0.8179, 0.5765], ["O", 0.9973, 0.2702, 0.9486], ["O", 0.7628, 0.9709, 0.5044], ["Al", 0.6771, 0.0501, 0.5417], ["Al", 0.0021, 0.9944, 0.7594], ["O", 0.4699, 0.8728, 0.6586], ["O", 0.9919, 0.3008, 0.7896], ["Al", 0.7663, 0.6672, 0.7158], ["Al", 0.8395, 0.9511, 0.6935], ["Al", 0.0705, 0.9346, 0.5564], ["O", 0.1254, 0.8787, 0.7531], ["O", 0.2899, 0.6768, 0.5278], ["O", 0.6164, 0.7096, 0.6171], ["Al", 0.6459, 0.1734, 0.6883], ["Al", 0.3974, 0.982, 0.5596], ["O", 0.9339, 0.9802, 0.4403], ["O", 0.3784, 0.059, 0.6026], ["O", 0.2772, 0.5307, 0.8272], ["O", 0.8899, 0.8966, 0.6404], ["Al", 0.8611, 0.3599, 0.9325], ["Al", 0.3902, 0.0565, 0.6531], ["Al", 0.0553, 0.4513, 0.5085], ["O", 0.4768, 0.2492, 0.8186], ["O", 0.515, 0.0443, 0.5279], ["O", 0.2123, 0.6942, 0.4449], ["O", 0.2868, 0.2731, 0.4397], ["Ta", 0.0241, 0.3097, 0.731], ["O", 0.9964, 0.2374, 0.8584], ["Al", 0.8161, 0.41, 0.6776], ["O", 0.9725, 0.8848, 0.5166], ["O", 0.7895, 0.7529, 0.4587], ["O", 0.8023, 0.9856, 0.8662], ["O", 0.4738, 0.5494, 0.9307], ["Al", 0.218, 0.9923, 0.9042], ["Al", 0.4998, 0.8449, 0.8184], ["O", 0.3093, 0.4085, 0.7542], ["O", 0.3624, 0.8722, 0.4207], ["O", 0.8619, 0.3508, 0.7223], ["O", 0.6524, 0.2029, 0.75], ["O", 0.3325, 0.8254, 0.8135], ["O", 0.31, 0.716, 0.6121], ["Ta", 0.5446, 0.8363, 0.7082], ["Al", 0.1238, 0.0807, 0.6974], ["O", 0.5104, 0.7875, 0.9591], ["O", 0.5789, 0.6647, 0.7204], ["Al", 0.6824, 0.0458, 0.7653], ["Ta", 0.9767, 0.5029, 0.5902], ["O", 0.3983, 0.6609, 0.8739], ["O", 0.6082, 0.626, 0.4262], ["O", 0.9628, 0.7864, 0.8927], ["Al", 0.9556, 0.1933, 0.5582], ["O", 0.9739, 0.1473, 0.51], ["O", 0.6886, 0.6636, 0.9007], ["O", 0.7402, 0.3332, 0.8196], ["O", 0.3047, 0.5596, 0.6792], ["O", 0.2657, 0.9713, 0.9539], ["O", 0.7459, 0.7424, 0.5453], ["O", 0.4034, 0.5165, 0.4539], ["O", 0.2446, 0.4876, 0.9517], ["O", 0.1704, 0.6043, 0.892], ["O", 0.2242, 0.2617, 0.8162], ["O", 0.2584, 0.0292, 0.6801], ["Al", 0.2141, 0.6305, 0.6456], ["Al", 0.0805, 0.1797, 0.8134], ["Al", 0.2694, 0.8146, 0.7637], ["O", 0.2087, 0.6712, 0.7456], ["Al", 0.6427, 0.9927, 0.8604], ["O", 0.5439, 0.8639, 0.8706], ["O", 0.7066, 0.0132, 0.9572], ["O", 0.5672, 0.2325, 0.9608], ["O", 0.0668, 0.7141, 0.9662], ["Al", 0.4311, 0.1927, 0.869], ["O", 0.9394, 0.5345, 0.8138], ["O", 0.6981, 0.3108, 0.6603], ["O", 0.6846, 0.1977, 0.5222], ["O", 0.0935, 0.7281, 0.6684], ["O", 0.4059, 0.8465, 0.7399], ["O", 0.007, 0.3504, 0.5544], ["O", 0.8009, 0.4382, 0.9709], ["Al", 0.7642, 0.3253, 0.6113], ["Ta", 0.56, 0.1754, 0.4837], ["O", 0.1155, 0.1223, 0.4159], ["O", 0.7659, 0.5635, 0.6745], ["O", 0.0942, 0.4606, 0.7225], ["O", 0.0215, 0.0192, 0.8139], ["O", 0.7104, 0.9695, 0.5863], ["O", 0.854, 0.3598, 0.4174], ["O", 0.7706, 0.0771, 0.6671], ["Al", 0.6638, 0.1453, 0.9317], ["O", 0.9919, 0.0506, 0.5847], ["Al", 0.2433, 0.5236, 0.7245], ["O", 0.6686, 0.2236, 0.4421], ["O", 0.0865, 0.7998, 0.5871], ["O", 0.0553, 0.0291, 0.8985], ["Al", 0.3365, 0.3753, 0.4734], ["O", 0.8169, 0.1897, 0.5898], ["O", 0.4875, 0.8445, 0.5722], ["O", 0.9093, 0.388, 0.634], ["O", 0.5303, 0.4489, 0.7836], ["O", 0.0027, 0.5717, 0.5397], ["O", 0.6008, 0.988, 0.725], ["O", 0.0029, 0.4739, 0.4605], ["O", 0.0942, 0.1357, 0.7522], ["O", 0.8344, 0.0031, 0.7522], ["O", 0.5014, 0.1484, 0.6726], ["Al", 0.0941, 0.732, 0.9165], ["Ta", 0.9394, 0.8909, 0.8503], ["Al", 0.9151, 0.0187, 0.4891], ["Al", 0.99, 0.778, 0.6288], ["O", 0.3772, 0.3541, 0.8794], ["Al", 0.6091, 0.307, 0.7899], ["Ta", 0.3346, 0.5082, 0.9033], ["O", 0.1314, 0.1278, 0.9904], ["O", 0.4947, 0.0513, 0.4486], ["O", 0.3872, 0.3612, 0.9928], ["O", 0.5789, 0.1226, 0.8856], ["Al", 0.9664, 0.1606, 0.9044], ["Al", 0.2372, 0.7634, 0.5655], ["O", 0.455, 0.3002, 0.4975], ["Al", 0.2783, 0.6093, 0.4826], ["Ta", 0.3432, 0.3794, 0.8068], ["O", 0.9303, 0.7001, 0.7365], ["O", 0.0898, 0.7565, 0.8237], ["Ta", 0.2322, 0.7046, 0.8456], ["O", 0.3181, 0.0868, 0.878], ["O", 0.7382, 0.8187, 0.6991], ["O", 0.5539, 0.7117, 0.8013], ["Ta", 0.896, 0.3834, 0.8349], ["O", 0.8942, 0.6512, 0.6141], ["O", 0.7422, 0.4722, 0.5911], ["O", 0.8066, 0.2103, 0.9166], ["Al", 0.5891, 0.5951, 0.7704], ["Al", 0.8373, 0.0357, 0.6158], ["O", 0.6008, 0.9845, 0.8083], ["Al", 0.7378, 0.6027, 0.6219], ["O", 0.0654, 0.2252, 0.684], ["Al", 0.8193, 0.8108, 0.506], ["Al", 0.4599, 0.7699, 0.6181], ["O", 0.8817, 0.87, 0.9869]]}, "structure_after_r2scan": {"lattice_angstrom": [[10.88, 0.0, 0.0], [0.0, 10.88, 0.0], [0.0, 0.0, 33.448]], "sites_fractional": [["Si", 0.0074, 0.0297, 0.4001], ["Si", 0.221, 0.2214, 0.4005], ["Si", 0.9686, 0.4619, 0.4122], ["Si", 0.2623, 0.7732, 0.4052], ["Si", 0.4659, 0.9801, 0.4075], ["Si", 0.7488, 0.2726, 0.4016], ["Si", 0.4981, 0.5415, 0.4097], ["Si", 0.7286, 0.7225, 0.415], ["Si", 0.1167, 0.3764, 0.367], ["Si", 0.3688, 0.1177, 0.3635], ["Si", 0.1155, 0.8758, 0.3662], ["Si", 0.369, 0.6368, 0.3637], ["Si", 0.6041, 0.3874, 0.368], ["Si", 0.8628, 0.133, 0.3621], ["Si", 0.6261, 0.8739, 0.3727], ["Si", 0.8701, 0.6189, 0.3724], ["Si", 0.9979, 0.2527, 0.3239], ["Si", 0.2444, 0.9934, 0.3238], ["Si", 0.9936, 0.7434, 0.3274], ["Si", 0.2472, 0.4992, 0.3261], ["Si", 0.4962, 0.2495, 0.3259], ["Si", 0.7439, 0.9946, 0.3261], ["Si", 0.5054, 0.7551, 0.3258], ["Si", 0.7461, 0.5009, 0.3271], ["Si", 0.125, 0.125, 0.2846], ["Si", 0.375, 0.375, 0.2846], ["Si", 0.125, 0.625, 0.2846], ["Si", 0.375, 0.875, 0.2846], ["Si", 0.625, 0.125, 0.2846], ["Si", 0.875, 0.375, 0.2846], ["Si", 0.625, 0.625, 0.2846], ["Si", 0.875, 0.875, 0.2846], ["Si", 0.0, 0.0, 0.2439], ["Si", 0.25, 0.25, 0.2439], ["Si", 0.0, 0.5, 0.2439], ["Si", 0.25, 0.75, 0.2439], ["Si", 0.5, 0.0, 0.2439], ["Si", 0.75, 0.25, 0.2439], ["Si", 0.5, 0.5, 0.2439], ["Si", 0.75, 0.75, 0.2439], ["Si", 0.125, 0.375, 0.2033], ["Si", 0.375, 0.125, 0.2033], ["Si", 0.125, 0.875, 0.2033], ["Si", 0.375, 0.625, 0.2033], ["Si", 0.625, 0.375, 0.2033], ["Si", 0.875, 0.125, 0.2033], ["Si", 0.625, 0.875, 0.2033], ["Si", 0.875, 0.625, 0.2033], ["Si", 0.0, 0.25, 0.1626], ["Si", 0.25, 0.0, 0.1626], ["Si", 0.0, 0.75, 0.1626], ["Si", 0.25, 0.5, 0.1626], ["Si", 0.5, 0.25, 0.1626], ["Si", 0.75, 0.0, 0.1626], ["Si", 0.5, 0.75, 0.1626], ["Si", 0.75, 0.5, 0.1626], ["Si", 0.125, 0.125, 0.122], ["Si", 0.375, 0.375, 0.122], ["Si", 0.125, 0.625, 0.122], ["Si", 0.375, 0.875, 0.122], ["Si", 0.625, 0.125, 0.122], ["Si", 0.875, 0.375, 0.122], ["Si", 0.625, 0.625, 0.122], ["Si", 0.875, 0.875, 0.122], ["Si", 0.0009, 0.0016, 0.0803], ["Si", 0.2561, 0.2444, 0.0792], ["Si", 0.0062, 0.4969, 0.0804], ["Si", 0.2524, 0.7484, 0.0796], ["Si", 0.5028, 0.997, 0.0801], ["Si", 0.7557, 0.2449, 0.0809], ["Si", 0.4982, 0.5013, 0.0823], ["Si", 0.7552, 0.7471, 0.0826], ["Si", 0.1352, 0.3771, 0.0375], ["Si", 0.3836, 0.117, 0.036], ["Si", 0.1291, 0.878, 0.0399], ["Si", 0.3816, 0.6264, 0.0375], ["Si", 0.6274, 0.3741, 0.0452], ["Si", 0.8783, 0.1247, 0.0359], ["Si", 0.6368, 0.8742, 0.0413], ["Si", 0.8835, 0.6267, 0.0418], ["Si", 0.0343, 0.2298, 0.9983], ["Si", 0.2327, 0.0134, 0.9956], ["Si", 0.9877, 0.77, 0.0011], ["Si", 0.2932, 0.4689, 0.9979], ["Si", 0.5028, 0.2652, 0.0011], ["Si", 0.7767, 0.969, 0.9969], ["Si", 0.5421, 0.7262, 0.0019], ["Si", 0.737, 0.5141, 0.0073], ["Ta", 0.5516, 0.7186, 0.9056], ["Al", 0.1018, 0.7783, 0.7151], ["O", 0.0285, 0.9345, 0.7028], ["O", 0.1692, 0.8348, 0.8803], ["O", 0.6391, 0.6164, 0.9908], ["O", 0.7886, 0.6287, 0.77], ["O", 0.1349, 0.5376, 0.6097], ["Al", 0.9496, 0.67, 0.7888], ["O", 0.2563, 0.9254, 0.5484], ["O", 0.2253, 0.4594, 0.4968], ["O", 0.8944, 0.433, 0.8896], ["O", 0.9385, 0.8352, 0.8065], ["Al", 0.6687, 0.816, 0.5776], ["O", 0.0003, 0.2763, 0.9505], ["O", 0.7713, 0.9704, 0.5042], ["Al", 0.6871, 0.0493, 0.5415], ["Al", 0.0141, 0.9668, 0.7732], ["O", 0.4827, 0.8488, 0.6645], ["O", 0.0129, 0.2963, 0.792], ["Al", 0.8111, 0.6678, 0.7194], ["Al", 0.8657, 0.9456, 0.6932], ["Al", 0.0838, 0.9338, 0.5531], ["O", 0.1541, 0.8841, 0.7572], ["O", 0.3055, 0.6789, 0.5253], ["O", 0.6346, 0.7065, 0.6185], ["Al", 0.6686, 0.1666, 0.6894], ["Al", 0.4109, 0.9803, 0.5623], ["O", 0.9334, 0.9826, 0.4385], ["O", 0.385, 0.0417, 0.6081], ["O", 0.3156, 0.5249, 0.8358], ["O", 0.907, 0.8944, 0.6388], ["Al", 0.8618, 0.3613, 0.934], ["Al", 0.4026, 0.0576, 0.658], ["Al", 0.0627, 0.4518, 0.506], ["O", 0.4978, 0.2429, 0.8181], ["O", 0.5241, 0.0462, 0.5306], ["O", 0.217, 0.6956, 0.4438], ["O", 0.2865, 0.2715, 0.4402], ["Ta", 0.0465, 0.2948, 0.7335], ["O", 0.0288, 0.2445, 0.8624], ["Al", 0.8412, 0.4069, 0.6796], ["O", 0.983, 0.8855, 0.5141], ["O", 0.7926, 0.754, 0.4574], ["O", 0.8029, 0.9851, 0.8651], ["O", 0.5065, 0.5393, 0.9173], ["Al", 0.216, 0.9864, 0.902], ["Al", 0.5082, 0.8364, 0.8123], ["O", 0.3516, 0.4487, 0.758], ["O", 0.3652, 0.8746, 0.4205], ["O", 0.8892, 0.3544, 0.7247], ["O", 0.675, 0.1964, 0.7498], ["O", 0.3387, 0.8122, 0.8144], ["O", 0.3257, 0.7137, 0.6099], ["Ta", 0.5746, 0.826, 0.7111], ["Al", 0.1409, 0.0585, 0.7065], ["O", 0.5122, 0.7815, 0.9568], ["O", 0.6018, 0.6605, 0.7268], ["Al", 0.707, 0.0399, 0.7644], ["Ta", 0.9855, 0.5018, 0.5883], ["O", 0.3782, 0.6832, 0.8832], ["O", 0.6108, 0.6289, 0.4252], ["O", 0.9467, 0.7695, 0.8882], ["Al", 0.9669, 0.1917, 0.5568], ["O", 0.9838, 0.1467, 0.5086], ["O", 0.7062, 0.6884, 0.8989], ["O", 0.7662, 0.3082, 0.8219], ["O", 0.3193, 0.5428, 0.6735], ["O", 0.2616, 0.9606, 0.951], ["O", 0.7607, 0.7437, 0.545], ["O", 0.4089, 0.516, 0.4519], ["O", 0.2664, 0.505, 0.9502], ["O", 0.161, 0.5981, 0.8885], ["O", 0.2506, 0.2688, 0.8102], ["O", 0.2838, 0.0225, 0.6899], ["Al", 0.2295, 0.6238, 0.642], ["Al", 0.1086, 0.1836, 0.8158], ["Al", 0.2957, 0.8117, 0.7628], ["O", 0.2414, 0.6887, 0.7331], ["Al", 0.6429, 0.9881, 0.8587], ["O", 0.5411, 0.8648, 0.8667], ["O", 0.7133, 0.011, 0.9552], ["O", 0.573, 0.2298, 0.96], ["O", 0.0599, 0.7111, 0.9631], ["Al", 0.435, 0.1866, 0.8683], ["O", 0.9435, 0.528, 0.8152], ["O", 0.7213, 0.3074, 0.6629], ["O", 0.6945, 0.1963, 0.5218], ["O", 0.1147, 0.7282, 0.6631], ["O", 0.4528, 0.8477, 0.7529], ["O", 0.0156, 0.3493, 0.5528], ["O", 0.7965, 0.4397, 0.9707], ["Al", 0.7859, 0.3229, 0.6139], ["Ta", 0.5687, 0.1755, 0.4832], ["O", 0.1161, 0.1235, 0.4154], ["O", 0.7907, 0.5617, 0.6781], ["O", 0.136, 0.4345, 0.7248], ["O", 0.0506, 0.0292, 0.8224], ["O", 0.7255, 0.97, 0.5864], ["O", 0.8585, 0.3609, 0.4175], ["O", 0.796, 0.0737, 0.6677], ["Al", 0.6697, 0.1437, 0.9308], ["O", 0.0057, 0.0482, 0.5825], ["Al", 0.2686, 0.5289, 0.7215], ["O", 0.6738, 0.2251, 0.4415], ["O", 0.0995, 0.7973, 0.5829], ["O", 0.0451, 0.0264, 0.9015], ["Al", 0.3432, 0.3755, 0.4721], ["O", 0.8327, 0.1892, 0.5903], ["O", 0.5056, 0.8444, 0.5749], ["O", 0.9309, 0.3843, 0.6352], ["O", 0.5746, 0.4433, 0.7861], ["O", 0.0069, 0.5696, 0.5379], ["O", 0.6299, 0.9843, 0.7225], ["O", 0.0105, 0.4779, 0.4584], ["O", 0.1038, 0.1199, 0.7568], ["O", 0.8607, 0.0015, 0.7511], ["O", 0.5235, 0.1441, 0.6728], ["Al", 0.0768, 0.7144, 0.913], ["Ta", 0.9555, 0.9125, 0.8597], ["Al", 0.9222, 0.0196, 0.4874], ["Al", 0.0075, 0.777, 0.6256], ["O", 0.3874, 0.3446, 0.8782], ["Al", 0.6364, 0.296, 0.7912], ["Ta", 0.3494, 0.5073, 0.9006], ["O", 0.133, 0.124, 0.9857], ["O", 0.5026, 0.0483, 0.4497], ["O", 0.3931, 0.361, 0.9888], ["O", 0.5811, 0.1169, 0.8849], ["Al", 0.9773, 0.173, 0.9073], ["Al", 0.253, 0.7634, 0.5635], ["O", 0.4624, 0.3003, 0.496], ["Al", 0.2867, 0.61, 0.4804], ["Ta", 0.3767, 0.3825, 0.8074], ["O", 0.9715, 0.6973, 0.7342], ["O", 0.116, 0.6819, 0.8065], ["Ta", 0.2344, 0.6955, 0.8445], ["O", 0.3121, 0.0851, 0.8751], ["O", 0.764, 0.8121, 0.7001], ["O", 0.5641, 0.6909, 0.8105], ["Ta", 0.9147, 0.3784, 0.8373], ["O", 0.9086, 0.6507, 0.6141], ["O", 0.7628, 0.4708, 0.5941], ["O", 0.8137, 0.2111, 0.9156], ["Al", 0.6291, 0.5951, 0.7768], ["Al", 0.8552, 0.034, 0.6151], ["O", 0.6208, 0.9757, 0.8055], ["Al", 0.7561, 0.6011, 0.6256], ["O", 0.0754, 0.197, 0.6881], ["Al", 0.8287, 0.8104, 0.5042], ["Al", 0.4752, 0.7644, 0.6196], ["O", 0.884, 0.8688, 0.9848]]}, "definitions": "The barrier for holes is the channel's valence edge less the insulator's, and that for electrons is the insulator's conduction edge less the channel's. By our own rule, the glass's valence edge passes over one filled level for every 20 anions, which in oxides usually puts it 0.2 to 0.7 eV under the highest, and with nitrogen can put it further. Its conduction edge passes over up to as many empty levels that are spread over fewer than ten atoms.", "run_times": ["r²SCAN and HSE06 on the channel's crystal in our DFT code (8 atoms): 26 s on 16 vCPUs (Intel Xeon).", "melt, quench and vibrations of the glass with PET-MAD, 6 runs (119 atoms): 1,177 to 2,408 s each on 4 vCPUs (AMD EPYC, Intel Xeon).", "r²SCAN relaxation of the glass in our DFT code, 6 runs (119 atoms): 113 to 443 s each on 16 vCPUs (AMD EPYC, Intel Xeon).", "levels of the glass in our DFT code, once with HSE06 and twice with dielectric-dependent PBE0, 6 runs (119 atoms): 193 to 352 s each on 16 vCPUs (AMD EPYC, Intel Xeon).", "melt and quench of the insulator on the channel with PET-MAD, 10 runs (239 atoms): 694 to 1,886 s each on 16 vCPUs (AMD EPYC, Intel Xeon).", "r²SCAN relaxation of the stack in our DFT code, 10 runs (239 atoms): 108 to 415 s each on 16 vCPUs (AMD EPYC, Intel Xeon)."]}